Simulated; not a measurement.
{"formula": "Be2CoF6", "space_group": "C2/c", "property": "refractive index and optical absorption", "method": {"name": "r²SCAN+U by independent particles, moved to HSE06's gap, without excitons, local fields, phonons or spin–orbit coupling", "program": "dft", "known_error": "We have no test on magnets, and in our tests on 54 other crystals with direct gaps over 1.2 eV, it missed the refractive index measured below the gap by 3% on average."}, "notes": ["In a magnet one shift for all transitions is crude, and those within an ion's own shell, which colour many such crystals, are missing.", "The onsets share the error of HSE06's gap. In our tests on 44 magnetic insulators of 3d metals, HSE06 missed the measured gap, mostly an edge of absorption, by 0.7 eV on average, and was usually too wide.", "Coordinates of k are in the reciprocal axes of the conventional cell.", "The remaining notes are on the crystal's structure and ground state.", "In our tests on five chlorides and bromides, the gap in r²SCAN with a U was up to 1.5 eV too narrow. We have tested no fluoride, whose gap may be several eV too narrow.", "r²SCAN+U can choose the wrong magnetic order, or give one to a crystal that really has none."], "caution": "The crystal's structure or ground state is in some doubt; see the notes after the results.", "structure": {"cell": {"a": 9.554, "b": 8.722, "c": 5.154, "beta": 109.78}, "sites": [["Be", "8f", 0.1966, 0.0809, 0.2337], ["Co", "4e", 0, 0.3884, 0.25], ["F", "8f", 0.1267, 0.4336, 0.6509], ["F", "8f", 0.1422, 0.0098, 0.4596], ["F", "8f", 0.1476, 0.2475, 0.189]], "relaxed_in": "r²SCAN+U (U = 2.3 eV on Co)", "starting_structure": "a calculated one from the Alexandria database"}, "values": {"refractive_index_at_long_wavelengths": 1.4, "electronic_permittivity": 1.95, "refractive_index_at_589_nm": 1.4, "birefringence_at_long_wavelengths": 0.007, "birefringence_at_589_nm": 0.007, "abbe_number": 100, "onset_of_direct_absorption_at_1_per_μm_eV": 5.43, "onset_above_band_gap_eV": 0.12, "onset_of_direct_absorption_at_10_per_μm_eV": 9.02, "direct_absorption_at_589_nm_per_μm": 0, "efficiency_of_an_ideal_solar_cell_0.5_μm_thick_by_direct_absorption_percent": 0.0}, "ground_state": {"method": "r²SCAN+U", "program": "dft", "energy_above_hull_meV_per_atom": 26, "magnetic_order": "antiferromagnetic", "kind_of_order_is_decided_in_this_method": false}, "notes_on_the_results": {"notes": ["Every transition is moved up by 1.17 eV, which makes the least direct gap 5.31 eV, as in HSE06. That is also its band gap.", "The transition across r²SCAN+U's least direct gap, at the zone-boundary point k = (1, 0, −0.5), is forbidden or nearly so: its Kane energy 2|p|²/m is under 0.01 eV. No transition at that point up to 3.0 eV higher has a mean Kane energy of 1 eV.", "Some polarisation reaches 1 per μm at 5.40 eV, and each has done so by 7.00 eV. But they don't all reach it at once until 7.71 eV.", "The remaining notes are on the crystal's structure and ground state.", "The magnetic order is undecided, since the lowest states are too close to rank with confidence.", "The gap depends on the order: in r²SCAN+U and on the same k-points, another state, with a net moment of 3.0 μB per formula unit, has a gap that is 0.06 eV narrower."]}, "run_times": {"this_property": ["HSE06 single point with band energies (18 atoms, 30 k-points, bands at 6 k-points, spin-polarised): 52 s on 16 vCPUs (Intel Xeon).", "r²SCAN+U single point with independent-particle optics (18 atoms, 196 k-points, 121 bands, k·p interpolation between the k-points, spin-polarised): 94 s on 16 vCPUs (Intel Xeon).", "r²SCAN+U single point with independent-particle optics (18 atoms, 196 k-points, 1 k-point for the optics, 39 empty bands, spin-polarised): 58 s on 16 vCPUs (Intel Xeon).", "Together these used 54 vCPU-minutes."]}}